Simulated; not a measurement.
{"formula": "La3P2", "space_group": "R-3m", "property": "orbital make-up of the electronic states", "method": {"name": "r²SCAN+rVV10, with Löwdin's projections of the states", "program": "our DFT code", "known_error": "In our tests on 61 crystals, our DFT code and VASP agreed within 0.05 eV on a centre and 1 point on a share nine times in ten, but another choice of orbitals often changes a share by 10 to 60% of itself, and typically moves a centre by 0.1 eV, or by 0.3 for an early metal's d and 0.7 for a metal's p."}, "notes": ["Our DFT code projects the states on free atoms' orbitals, made orthogonal by Löwdin's method, and our own script averages over energy, so counts and shares are approximate.", "A shell's centre is the mean energy of the middle 80% of its filled states, over all its element's atoms, and its marks are the means around their 10% and 90% points. Its count includes its share of the bonds, so a formally empty shell has one too.", "Energies are from the Fermi level, and states are counted down to −12 eV, or −17 for La 5d and P 3p. A shell may have gaps between its marks, so its centre is a mean and needn't be a level. Weight in a distant band can pull a mark far out, and the centre too.", "Densities of states are of both spins, and are converged to about 5%, except beside narrow peaks and in dips. Those at the Fermi level are averaged over about 0.1 eV, so beside a steep edge they take in its tail.", "The rest of the states lies in shells that aren't named, such as most elements' outer s, or in no orbital, as between the atoms. Most metals' empty p shells aren't projected on, so their neighbours' counts and shares take in part of that weight.", "The d shell of La is wide enough to take in part of the neighbours' states, so its weight in the filled states and at the Fermi level can be too high.", "The f shell of La is empty in the free atom, so its count is mixed in from other states, and its weight in the filled states and at the Fermi level depends much on the projection.", "The remaining notes are on the crystal's structure and ground state.", "r²SCAN+rVV10 can give a metal moments that are too large, or that the real one lacks, and can choose the wrong order."], "structure": {"cell": {"a": 4.234, "c": 30.381}, "sites": [["La", "3a", 0, 0, 0], ["La", "6c", 0, 0, 0.2222], ["P", "6c", 0, 0, 0.392]], "relaxed_in": "r²SCAN+rVV10", "starting_structure": "a calculated one from the Alexandria database"}, "values": {"filled_shells": {"La 5d": {"electrons_per_atom": 2.1, "centre_eV": null, "lower_mark_eV": null, "upper_mark_eV": -0.3}, "La 4f": {"electrons_per_atom": 0.1, "centre_eV": -1.88, "lower_mark_eV": -5.0, "upper_mark_eV": -0.3}, "P 3p": {"electrons_per_atom": 3.8, "centre_eV": -2.42, "lower_mark_eV": -3.3, "upper_mark_eV": -1.8}}, "states_at_the_fermi_level_per_eV_per_atom": 0.36, "mean_states_per_eV_per_atom_in_ranges_from_the_fermi_level": {"−1.5 to 0 eV": 0.4, "−0.3 to 0 eV": 0.44, "0 to 0.3 eV": 0.34, "0 to 1.5 eV": 0.8}, "shares_at_the_fermi_level_percent": {"La 5d": 77, "La 4f": 8, "P 3p": 6, "the rest": 9}, "states_at_the_fermi_level_per_eV_per_atom_of_its_element": {"La 5d": 0.47, "La 4f": 0.052, "P 3p": 0.057}}, "ground_state": {"method": "r²SCAN+rVV10", "program": "our DFT code", "energy_above_hull_meV_per_atom": 37, "magnetic_order": "antiferromagnetic"}, "notes_on_the_results": {"notes": ["Part of La 5d lies far down, among the s bands, which pull its lower mark down to −6.6 eV, and can pull its centre too, which comes out at −1.96 eV, so neither is given as a value.", "Within 1.5 eV of the Fermi level the density of states, per eV and atom and averaged over about 0.1 eV, is highest (1.39) at the upper end of that range. Unaveraged, it is under 0.002, as in a gap or a very light band, from about −1.68 to −1.33 eV."]}, "run_times": {"this_property": ["Our DFT code, r²SCAN+rVV10 single point with density of states, 2 runs (10 atoms, 10×10×10 k-mesh, 18×18×18 k-mesh for the density of states, spin-polarised): 2.3 to 5.7 min each on 16 vCPUs (Intel Xeon)."]}}